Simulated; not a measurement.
{"what": "The least recoil energy that knocks NH₃ off a surface, as in sputtering and in the ion step of plasma atomic layer etching", "surface": "bare TiN(100), then modified (added H: 12 in the cell, or 16.8 per nm²)", "kick": "It's given to the group NH₃, led by its N, along the outward normal. All its atoms get the same velocity, whereas a real collision usually hits one. Of a recoil of the N alone, only 82% would be the motion of the group as a whole, so its threshold could be quite different.", "series": "Other records change the material, its ending, the modifier, its coverage, the kicked atoms or the angle.", "method": "Born–Oppenheimer molecular dynamics in plane-wave PAW DFT, with r²SCAN in VASP, a cutoff of 400 eV and no dipole correction. It has a shifted 2×2 mesh, Gaussian smearing of 0.2 eV, whose free energy it follows, and the PAW files H, N and Ti_pv.", "search": "The kicked atoms are given one common velocity, and the rest start still, at 0 K. Velocity Verlet moves them on VASP's forces, with no thermostat and a time step that keeps each move under about 0.1 Å. As bonds stretch, the electrons are solved again from spin-polarised starts, and a lower state is taken. A trial near the threshold then goes back to about where that state became the lower. The energy that it still gains is added to the outward motion of the kicked atoms and their ligands. A trial ends once the leading atom has turned back, or has come clear, with whatever it carries, by 2.5 Å more than the covalent radii's sum and at least 4 Å, or by 0.8 Å less once it's over the whole slab and pulled by under 0.2 eV/Å. One that does neither in 1.6 ps or 700 steps, or that nears the slab's next image, counts as not leaving. One that is clear counts as leaving if it has energy to spare. That is its kinetic energy along the normal, less the binding that remains and the numerical drift of the total energy, of which a hot molecule, or one with atoms that weren't kicked, is charged only its rise's share. The binding comes from the slab and the fragment calculated apart, each neutral and as it stands. Kicks are tried until one that takes it off and one that doesn't lie within 6%. That assumes that a stronger kick never does less, which can fail where the atom runs into others or can take them with it. Where that seemed likely, a weaker kick was tried too.", "limits": "This is one site and one direction, and counts only the first flight. What leaves is taken to be neutral, and the electrons stay in their lowest state that was found. Their total spin is free to change, which a real flight may be too quick for, and would then cost more. There are no vibrations, which would spread the threshold, and no spin–orbit coupling, which would lower it for a heavy open-shell atom. It isn't the ion energy at which sputtering begins, since an ion passes on only part of its energy, and that has to be turned outwards.", "check_against_measurements": "Three thresholds in r²SCAN were checked against electron-beam damage. A threshold's largest part is the energy to free an atom, which was checked by 24 elements' cohesive energies, without zero-point or spin–orbit terms. In r²SCAN those are a mean of 0.36 eV (6%) off, and the differences between elements 0.51 eV (25%), of which 94% have the right sign. The three thresholds meet the marks that were set beforehand, and those differences miss theirs, of 20%. Neither check has a surface of this sort, so it's unchecked.", "slab": "Ti₃₂H₁₂N₃₂, over 71 Å². The slab was cut from the bulk crystal, with 4 atomic layers. The lowest 2 are held at the bulk's places. The modified layer is the lowest, in r²SCAN+rVV10 in our DFT code, of those that learned potentials proposed after 13,250 trial structures. A plasma leaves a layer that is less ordered, and often thicker. Its lattice is r²SCAN+rVV10's, from our DFT code. Its free atoms were relaxed in r²SCAN in VASP, to a largest force of 0.04 eV/Å.", "threshold_in_r²SCAN": {"eV": 1.55, "between_eV": [1.551, 1.636], "found": "where the spare energy vanishes, by interpolation", "the_N_leaves_just_above_it_as": "NH₃", "ratio_to_the_frozen_removal_energy": 1.02}, "the_kicked_atoms": {"about": "In r²SCAN, before the kick. Bonds are judged by distance, up to 1.25 times the covalent radii's sum, but none is counted between a compound's cations, and only one for an H on a non-metal. Bader's charges scatter by about 0.1 e between like atoms.", "kicked_mass_Da": 17.0, "depth_of_the_N_under_the_highest_atom_Å": 0.49, "bonds_to_the_rest_Å": {"N–Ti": [2.21]}, "bonds_within_the_group_Å": {"N–H": [1.02, 1.02, 1.03]}, "Bader_charges_e": {"the_kicked_N": -1.36, "the_whole_group": 0.05, "mean_of_the_atoms_that_hold_it": {"Ti": 1.76}}}, "frozen_removal_energy": {"about": "The energy to take the kicked atoms far away with every atom frozen, theirs and the slab's, as single points on the r²SCAN structure. The slab and the free atoms are each neutral, and each the lowest that a few starting spins led to. The other methods start from r²SCAN's electronic states, and only rVV10 has long-range dispersion. Nothing relaxes, so it's more than a desorption energy.", "eV": {"r²SCAN": 1.53, "r²SCAN+rVV10": 1.7, "PBEsol": 1.57, "RPBE": 1.01}, "the_methods": "agree that it costs energy", "spread_eV": 0.69, "spread_%_of_r²SCAN's": 45.1, "moments_in_r²SCAN_μB": {"free NH₃": 0, "the slab that is left": 0.0}}, "trials_in_r²SCAN": [{"kick_eV": 1.551, "outcome": "NH₃ comes clear, but would fall back", "after_fs": 123, "steps_calculated": 82, "highest_rise_of_the_group's_centre_Å": 2.53, "binding_that_remains_eV": 0.07, "spare_eV": 0.0, "drift_of_the_total_energy_%_of_the_kick": 5.4}, {"kick_eV": 1.636, "outcome": "NH₃ leaves", "after_fs": 112, "steps_calculated": 75, "highest_rise_of_the_group's_centre_Å": 2.61, "binding_that_remains_eV": 0.07, "spare_eV": 0.07, "drift_of_the_total_energy_%_of_the_kick": 5.4}, {"kick_eV": 2.438, "outcome": "NH₃ leaves", "after_fs": 64, "steps_calculated": 43, "highest_rise_of_the_group's_centre_Å": 2.55, "kinetic_energy_along_the_normal_eV": 1.0, "binding_that_remains_eV": 0.03, "spare_eV": 0.88, "drift_of_the_total_energy_%_of_the_kick": 3.8}], "the_slowest_flight_that_left": {"about": "In r²SCAN, after the kick of 1.636 eV. The rise, the kinetic energy and the pull are along the normal, for the centre of mass of the kicked atoms with any ligands that hung on them, less any that have broken away. Their moment is that within the PAW spheres, which hold only part of it.", "columns": ["fs", "rise_Å", "kinetic_energy_eV", "the_cell's_potential_energy_eV", "pull_back_eV_per_Å", "moment_μB"], "rows": [[13.3, 0.54, 1.15, 0.49, 1.19, 0.0], [28.3, 1.01, 0.67, 0.97, 0.79, 0.0], [49.3, 1.51, 0.38, 1.27, 0.37, 0.0], [76.3, 2.01, 0.26, 1.35, 0.11, 0.0], [106.3, 2.51, 1.41, 0.02, 0.0]], "hardest_pull_eV_per_Å": 1.2, "at_a_rise_of_Å": 0.48, "as_NH₃_comes_clear": {"angle_from_the_normal_deg": 2, "kinetic_energy_of_its_sideways_motion_eV": 0.0, "kinetic_energy_of_its_rotation_and_vibration_eV": 0.04, "kinetic_energy_of_the_slab_eV": 0.04, "largest_move_of_an_atom_of_the_slab_Å": 0.17}}, "tests_of_the_method": {"The frozen removal energy in r²SCAN on a shifted 4×4 mesh": {"eV": 1.52, "difference_eV": 0.0, "difference_%": -0.3}}, "structure": {"about": "In Å, with atoms counted from 0.", "cell": [[8.449, 0.0, 0.0], [0.0, 8.449, 0.0], [0.0, 0.0, 23.0]], "symbols": ["Ti", "Ti", "Ti", "Ti", "Ti", "Ti", "Ti", "Ti", "N", "N", "N", "N", "N", "N", "N", "N", "Ti", "Ti", "Ti", "Ti", "Ti", "Ti", "Ti", "Ti", "N", "N", "N", "N", "N", "N", "N", "N", "Ti", "Ti", "Ti", "Ti", "Ti", "Ti", "Ti", "Ti", "N", "N", "N", "N", "N", "N", "N", "Ti", "Ti", "N", "N", "H", "H", "N", "Ti", "Ti", "Ti", "Ti", "Ti", "Ti", "N", "N", "N", "N", "N", "N", "H", "H", "H", "H", "H", "H", "H", "H", "H", "H"], "positions": [[2.112, 4.224, 2.0], [4.224, 6.336, 2.0], [2.112, 0.0, 2.0], [4.224, 2.112, 2.0], [6.336, 4.224, 2.0], [0.0, 6.336, 2.0], [6.336, 0.0, 2.0], [0.0, 2.112, 2.0], [4.224, 4.224, 2.0], [6.336, 6.336, 2.0], [4.224, 0.0, 2.0], [6.336, 2.112, 2.0], [0.0, 4.224, 2.0], [2.112, 6.336, 2.0], [0.0, 0.0, 2.0], [2.112, 2.112, 2.0], [4.224, 4.224, 4.112], [6.336, 6.336, 4.112], [4.224, 0.0, 4.112], [6.336, 2.112, 4.112], [0.0, 4.224, 4.112], [2.112, 6.336, 4.112], [0.0, 0.0, 4.112], [2.112, 2.112, 4.112], [6.336, 4.224, 4.112], [0.0, 6.336, 4.112], [6.336, 0.0, 4.112], [0.0, 2.112, 4.112], [2.112, 4.224, 4.112], [4.224, 6.336, 4.112], [2.112, 0.0, 4.112], [4.224, 2.112, 4.112], [6.378, 4.229, 6.27], [-0.009, 6.357, 6.268], [6.357, -0.009, 6.268], [-0.016, 2.099, 6.281], [2.08, 4.234, 6.272], [4.229, 6.378, 6.27], [2.099, -0.016, 6.281], [4.234, 2.08, 6.272], [0.009, 4.221, 6.263], [0.008, 0.008, 6.27], [2.113, 2.113, 6.256], [4.225, 4.225, 6.259], [6.328, 6.328, 6.249], [4.221, 0.009, 6.263], [6.33, 2.112, 6.274], [6.29, 6.29, 8.308], [4.086, 0.031, 8.379], [4.274, 6.355, 8.431], [-4.247, 8.587, 10.583], [-3.359, 9.021, 10.852], [6.187, 0.125, 8.209], [2.112, 6.33, 6.274], [0.031, 4.086, 8.379], [2.256, 6.303, 8.422], [0.051, 0.051, 8.362], [2.134, 2.134, 8.444], [4.213, 4.213, 8.278], [6.303, 2.256, 8.421], [2.123, 4.226, 8.389], [2.066, -0.02, 8.39], [4.226, 2.123, 8.389], [6.355, 4.274, 8.431], [8.587, 4.2, 10.582], [-0.02, 2.066, 8.39], [-1.086, -1.086, 9.457], [7.711, 4.041, 11.076], [0.125, -2.261, 8.209], [6.379, 1.843, 10.168], [-5.003, 9.239, 10.823], [1.841, 6.38, 10.168], [2.107, 2.107, 10.252], [9.242, 3.445, 10.822], [-4.4, 7.712, 11.077], [9.016, 5.089, 10.854]], "held_atoms": [0, 1, 2, 3, 4, 5, 6, 7, 8, 9, 10, 11, 12, 13, 14, 15, 16, 17, 18, 19, 20, 21, 22, 23, 24, 25, 26, 27, 28, 29, 30, 31], "kicked_atoms": [50, 51, 70, 74], "direction_of_the_kick": [0, 0, 1], "moves_of_over_0.2_Å_by_the_end_of_the_trial_at_1.636_eV": {"N 50": [-0.03, -0.12, 2.67], "H 51": [-0.17, 0.14, 2.34], "H 70": [0.12, -0.57, 1.63], "H 74": [-0.42, 1.0, 3.0]}}, "run_times": ["r²SCAN relaxation in VASP (76 atoms): 1,607 s on 32 vCPUs (Intel Xeon).", "single point in VASP (r²SCAN), 7 runs (72 to 76 atoms): 165 to 954 s each on 32 vCPUs (AMD EPYC, Intel Xeon).", "single points of a free atom or molecule in VASP, in several spin states (r²SCAN), 4 runs (4 atoms): 44 to 48 s each on 16 vCPUs (AMD EPYC, Intel Xeon).", "a leg of a r²SCAN trajectory in VASP, 3 runs (76 atoms): 3,356 to 4,313 s each on 32 vCPUs (AMD EPYC, Intel Xeon).", "single points in VASP (r²SCAN, r²SCAN+rVV10, PBEsol, RPBE), 2 runs (72 to 76 atoms): 224 to 358 s each on 32 vCPUs (AMD EPYC).", "single points of a free atom or molecule in VASP, in several spin states (r²SCAN, r²SCAN+rVV10, PBEsol, RPBE) (4 atoms): 69 s on 16 vCPUs (AMD EPYC).", "r²SCAN single point in VASP, with Bader's charges by critic2 (76 atoms): 255 s on 32 vCPUs (AMD EPYC)."]}